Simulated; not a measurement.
{"formula": "Ca2Al3Si3O13", "space_group": "P2_1/m", "property": "orbital make-up of the electronic states", "method": {"name": "r²SCAN, with Löwdin's projections of the states", "program": "our DFT code", "known_error": "In our tests on 61 crystals, our DFT code and VASP agreed within 0.05 eV on a centre and 1 point on a share nine times in ten, but another choice of orbitals often changes a share by 10 to 60% of itself, and typically moves a centre by 0.1 eV, or by 0.3 for an early metal's d and 0.7 for a metal's p."}, "notes": ["Our DFT code projects the states on free atoms' orbitals, made orthogonal by Löwdin's method, and our own script averages over energy, so counts and shares are approximate.", "A shell's centre is the mean energy of the middle 80% of its filled states, over all its element's atoms, and its marks are the means around their 10% and 90% points. Its count includes its share of the bonds, so a formally empty shell has one too.", "What a shell has below the lowest energy that is counted, as in the 2s bands of N, O and F, is left out, so its count can be short.", "Energies are from the valence-band top, and states are counted down to −12 eV. A shell may have gaps between its marks, so its centre is a mean and needn't be a level. Weight in a distant band can pull a mark far out, and the centre too.", "The shares of the highest filled and the lowest empty state are means over any states that are degenerate with them. Those within 0.3 eV can differ, since a flatter band nearby can outweigh that state.", "The rest of the states lies in shells that aren't named, such as most elements' outer s, or in no orbital, as between the atoms. Most metals' empty p shells aren't projected on, so their neighbours' counts and shares take in part of that weight.", "The empty d shell of Ca is projected on for the shares, and not for the counts.", "The d shell of Ca is wide enough to take in part of the neighbours' states, so its weight in the filled states can be too high.", "The remaining notes are on the crystal's structure and ground state.", "Where the moments lie on non-metals, the gap in r²SCAN can be far narrower than a hybrid functional's.", "r²SCAN can choose the wrong magnetic order, or give one to a crystal that really has none."], "caution": "The crystal's structure or ground state is in some doubt; see the notes after the results.", "structure": {"cell": {"a": 8.788, "b": 5.598, "c": 10.064, "beta": 114.48}, "sites": [["Ca", "2e", 0.1103, 0.25, 0.3604], ["Ca", "2e", 0.6602, 0.25, 0.0731], ["Al", "2a", 0, 0, 0], ["Al", "2d", 0.5, 0, 0.5], ["Al", "2e", 0.4362, 0.25, 0.7279], ["Si", "2e", 0.0828, 0.25, 0.7642], ["Si", "2e", 0.3679, 0.25, 0.1809], ["Si", "2e", 0.7901, 0.25, 0.4449], ["O", "2e", 0.1669, 0.25, 0.0805], ["O", "2e", 0.2779, 0.25, 0.8], ["O", "2e", 0.3923, 0.25, 0.353], ["O", "2e", 0.5678, 0.25, 0.6278], ["O", "2e", 0.8314, 0.25, 0.3073], ["O", "2e", 0.8498, 0.25, 0.958], ["O", "2e", 0.9749, 0.25, 0.5857], ["O", "4f", 0.0196, 0.02, 0.8261], ["O", "4f", 0.3085, 0.5053, 0.547], ["O", "4f", 0.4586, 0.0149, 0.148]], "relaxed_in": "r²SCAN", "starting_structure": "a calculated one from the Alexandria database"}, "values": {"filled_shells": {"Al 3p": {"electrons_per_atom": 0.7, "centre_eV": -4.17, "lower_mark_eV": -6.1, "upper_mark_eV": -1.9}, "Si 3p": {"electrons_per_atom": 0.9, "centre_eV": -4.49, "lower_mark_eV": -6.4, "upper_mark_eV": -2.1}, "O 2p": {"electrons_per_atom": 5.2, "centre_eV": -2.75, "lower_mark_eV": -5.8, "upper_mark_eV": -0.8}}, "shares_within_0.3_eV_of_the_valence_band_top_percent": {"O 2p": 96, "Si 3p": 1, "Ca 3d": 1, "the rest": 2}, "shares_within_0.3_eV_of_the_conduction_band_bottom_percent": {"O 2p": 93, "Al 3p": 2, "Ca 3d": 1, "the rest": 3}, "shares_of_the_highest_filled_state_percent": {"O 2p": 98, "Si 3p": 1, "the rest": 2}, "shares_of_the_lowest_empty_state_percent": {"O 2p": 91, "Al 3p": 2, "Ca 3d": 1, "the rest": 5}, "other_spins_edge_below_the_valence_band_top_eV": 0.11, "other_spins_edge_above_the_conduction_band_bottom_eV": 5.22, "top_and_bottom_have_opposite_spins": false}, "ground_state": {"method": "r²SCAN", "program": "our DFT code", "energy_above_hull_meV_per_atom": 68, "magnetic_order": "ferromagnetic", "kind_of_order_is_decided_in_this_method": false}, "notes_on_the_results": {"notes": ["The remaining notes are on the crystal's structure and ground state.", "The magnetic order is undecided, since the lowest states are too close to rank with confidence."]}, "run_times": {"this_property": ["Our DFT code, r²SCAN single point with density of states, 2 runs (42 atoms, 96 k-points, 420-point k-mesh for the density of states, spin-polarised): 3.0 to 4.2 min each on 16 vCPUs.", "Of these, the runs added for the analysis of the shells (methods run: r²SCAN) used 48 vCPU-minutes.", "Of these, the runs added for the analysis of the band edges (methods run: r²SCAN) used 67 vCPU-minutes.", "A calculation may also rest on runs that weren't added for it."]}}